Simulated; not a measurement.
{"material": "amorphous Si₀.₉Hf₀.₁O₂ on monolayer MoTe₂", "family": "amorphous insulators on monolayer channels", "design": {"channel": "MoTe2", "host": "Si", "guest": "Hf", "share": 0.1, "nitrogen": 0}, "what": "one periodic stack of amorphous Si₀.₉Hf₀.₁O₂ and monolayer MoTe₂, with two interfaces", "formula": "Hf5Mo12H8O108Si47Te24", "method": "A stack is periodic, with one perfect trigonal prismatic sheet of 12 formula units between the two faces of a film of the insulator. The film was melted and quenched alone by the learned potential PET-MAD, with every mass set to 25 u, and four hydrogens on each face, which extra anions balance (two H₂O in an oxide). Restraints kept it within 21 Å, the anions apart, and each hydrogen on an anion near its face. That potential, with D3's dispersion, laid the sheet on the film and set the stack's height. Then r²SCAN+rVV10 relaxed its atoms for up to about eight steps at Γ, and r²SCAN at one other k-point lined up the sheet and the film's middle by the potentials at their atoms. The insulator's edges are medians over 6 cells of the glass alone, which PET-MAD quenched and r²SCAN relaxed. They are from PBE0 with 1/ε∞ of exact exchange, in one snapshot of PET-MAD's zero-point and 300 K vibrations. The sheet is cut from the 2H crystal, as r²SCAN+rVV10 relaxes that. Its edges are the free sheet's in HSE06, each moved as spin–orbit coupling moves r²SCAN's. The code is our DFT code, but for the crystal, the spin–orbit shifts and the glass's ε∞, which are VASP's.", "check_against_measurements": {"summary": "This method failed its check, against 20 barriers for holes by photoemission on MoS₂ and WS₂ of one or more layers. A change of insulator was 1.31 eV off (root mean square), where 0.5 was allowed and predicting no change gives 1.28. The values were 1.0 eV off, and the worst, one each of TiO₂ and ZnO, 2.5 eV. Three changes of channel on silica were 0.95 eV off, against 0.57. Six conduction edges by internal photoemission were from 0.4 eV too low to 1.4 eV too high. These figures are from before hydrogen was tethered to the anions in the melt. The channel's gap, which the barrier for electrons subtracts, is unchecked, as are the density, the permittivity and the bonds.", "properties": {}}, "caveats": ["The barriers rest on the dipoles of the film's faces, which the potential and the assumed amount of hydrogen set, and the standard errors leave that out. The potential feels no long-range field, and nothing keeps a film unpolarised. So a stack's barriers are for the film's middle, between faces whose own can differ by 2 eV. An insulator that is grown on a sheet may meet it quite differently, and its screening of the sheet's gap isn't included.", "A stack has a gap if r²SCAN gives it over 0.3 eV at its one k-point. The others are averaged in, and the mean is unsound if they are the majority.", "By our own rule, a cell is partly crystallised if its cations' strongest Bragg peak is over half a perfect crystal's. Glassy ones have 0.15 to 0.4 of it, and some lie between.", "The hybrid's gaps of these glasses can miss those of real films by about 2 eV either way. Silica's is 9.9 eV against a measured 8.9 (Afanas'ev and Stesmans, 2000).", "The quick quench leaves defects in some films, such as molecules of water, or silicon with under four anions."], "against_photoemission": "This very pair wasn't compared. In the check's SiO₂ on multilayer MoTe₂, the insulator's conduction edge over the channel's valence edge is 0.28 eV below one group's measured value. This design may miss by another amount.", "this_stack": {"electron_barrier_ev": 2.013, "hole_barrier_ev": 5.746, "r2scan_gap_at_one_k_point_ev": 1.528}, "mean_of_all_stacks": {"electron_barrier_ev": 2.294, "hole_barrier_ev": 5.465, "percent_with_a_gap": 100.0}, "partly_crystallised": false, "strongest_bragg_peak_of_the_cations": 0.203, "closest_pair_across_without_hydrogen": {"atoms": "Te–O", "angstrom": 3.12}, "hydrogens_on_no_anion": 0, "quench_ps": 13.8, "structure_from_learned_potential": {"lattice_angstrom": [[12.271, 0.0, 0.0], [-6.135, 10.627, 0.0], [0.0, 0.0, 28.23]], "sites_fractional": [["Mo", 0.1517, 0.6612, 0.063], ["Te", 0.8172, 0.3267, 0.9995], ["Te", 0.8188, 0.3286, 0.127], ["Mo", 0.3183, 0.9952, 0.0634], ["Te", 0.9846, 0.6611, 0.9995], ["Te", 0.9848, 0.6596, 0.1266], ["Mo", 0.1499, 0.1608, 0.0633], ["Te", 0.82, 0.828, 0.001], ["Te", 0.8162, 0.8257, 0.1269], ["Mo", 0.3175, 0.4948, 0.0624], ["Te", 0.9827, 0.1596, 0.9995], ["Te", 0.9845, 0.1612, 0.1275], ["Mo", 0.484, 0.8287, 0.0636], ["Te", 0.15, 0.4937, 0.999], ["Te", 0.152, 0.4941, 0.1263], ["Mo", 0.4834, 0.3267, 0.0626], ["Te", 0.1506, 0.9937, 0.0], ["Te", 0.1517, 0.9954, 0.1272], ["Mo", 0.6505, 0.6608, 0.0628], ["Te", 0.3164, 0.3266, 0.9992], ["Te", 0.3177, 0.3284, 0.1264], ["Mo", 0.8182, 0.9947, 0.0641], ["Te", 0.4848, 0.663, 0.9993], ["Te", 0.484, 0.6612, 0.126], ["Mo", 0.651, 0.1626, 0.0642], ["Te", 0.3184, 0.8288, 0.9996], ["Te", 0.3174, 0.8283, 0.1271], ["Mo", 0.8178, 0.4939, 0.063], ["Te", 0.4852, 0.1603, 0.9993], ["Te", 0.4834, 0.1619, 0.1273], ["Mo", 0.9853, 0.8274, 0.064], ["Te", 0.651, 0.4937, 0.9993], ["Te", 0.6494, 0.4938, 0.1259], ["Mo", 0.9842, 0.3272, 0.0631], ["Te", 0.6514, 0.9966, 0.0015], ["Te", 0.6509, 0.9947, 0.1276], ["O", 0.0523, 0.9208, 0.5802], ["Si", 0.3091, 0.7332, 0.3312], ["O", 0.9093, 0.249, 0.6909], ["Si", 0.236, 0.7126, 0.6503], ["O", 0.5914, 0.0085, 0.8828], ["O", 0.9552, 0.6048, 0.8538], ["O", 0.9693, 0.8846, 0.3031], ["O", 0.7557, 0.649, 0.3817], ["O", 0.629, 0.6872, 0.5505], ["Si", 0.9732, 0.552, 0.6149], ["O", 0.1561, 0.3448, 0.6675], ["O", 0.8226, 0.9045, 0.5351], ["O", 0.4385, 0.0984, 0.8518], ["O", 0.031, 0.9681, 0.7274], ["Si", 0.1686, 0.9738, 0.5435], ["O", 0.2535, 0.6022, 0.3022], ["Si", 0.8757, 0.9107, 0.2684], ["Si", 0.475, 0.0037, 0.311], ["O", 0.7397, 0.9179, 0.914], ["Hf", 0.9558, 0.598, 0.2575], ["O", 0.83, 0.1251, 0.8612], ["Si", 0.8946, 0.9503, 0.7131], ["O", 0.3099, 0.8931, 0.8052], ["O", 0.6878, 0.0859, 0.522], ["Si", 0.6559, 0.6223, 0.4244], ["O", 0.7673, 0.2225, 0.3484], ["O", 0.2558, 0.0237, 0.7027], ["Si", 0.6203, 0.6604, 0.2758], ["Si", 0.2192, 0.3984, 0.4587], ["Si", 0.3992, 0.3508, 0.6048], ["O", 0.748, 0.628, 0.617], ["O", 0.3671, 0.8595, 0.2992], ["O", 0.3527, 0.3136, 0.6591], ["O", 0.9448, 0.3722, 0.8619], ["Si", 0.5493, 0.7543, 0.3671], ["Si", 0.2024, 0.624, 0.4879], ["Si", 0.1364, 0.7324, 0.4053], ["O", 0.8987, 0.9852, 0.6557], ["O", 0.0526, 0.5213, 0.4872], ["O", 0.5806, 0.6663, 0.7911], ["Si", 0.9419, 0.5004, 0.4502], ["O", 0.14, 0.365, 0.3087], ["Si", 0.1705, 0.2303, 0.544], ["O", 0.2284, 0.7214, 0.4445], ["O", 0.2143, 0.1072, 0.4291], ["O", 0.974, 0.9433, 0.2232], ["O", 0.1949, 0.2327, 0.3632], ["O", 0.2134, 0.0411, 0.7953], ["Si", 0.8345, 0.249, 0.837], ["O", 0.1112, 0.4985, 0.7246], ["O", 0.1808, 0.7161, 0.3538], ["O", 0.5958, 0.1555, 0.5965], ["O", 0.4403, 0.093, 0.2789], ["O", 0.5465, 0.8405, 0.7467], ["Si", 0.2158, 0.4891, 0.6938], ["Si", 0.7455, 0.5275, 0.6569], ["O", 0.7595, 0.5218, 0.7925], ["O", 0.5613, 0.0075, 0.4458], ["O", 0.8213, 0.1743, 0.594], ["O", 0.1328, 0.9176, 0.4902], ["O", 0.4137, 0.748, 0.3697], ["Si", 0.4957, 0.0799, 0.422], ["Si", 0.3442, 0.0396, 0.8058], ["O", 0.507, 0.4943, 0.6017], ["O", 0.1369, 0.2909, 0.499], ["O", 0.1484, 0.3916, 0.4085], ["O", 0.6724, 0.4914, 0.5405], ["O", 0.7593, 0.3226, 0.5415], ["O", 0.8043, 0.5146, 0.2196], ["Si", 0.2635, 0.3211, 0.6982], ["O", 0.0461, 0.1702, 0.5801], ["O", 0.6901, 0.0783, 0.7158], ["O", 0.8515, 0.0204, 0.2868], ["O", 0.4746, 0.0421, 0.3663], ["O", 0.9974, 0.6182, 0.7609], ["Si", 0.5614, 0.9781, 0.7411], ["Si", 0.5594, 0.7833, 0.7975], ["O", 0.7443, 0.784, 0.2562], ["O", 0.6149, 0.8515, 0.4906], ["O", 0.8533, 0.2404, 0.7806], ["O", 0.45, 0.2567, 0.59], ["O", 0.8259, 0.4958, 0.4779], ["Si", 0.744, 0.5531, 0.3398], ["Si", 0.4053, 0.0737, 0.7093], ["Si", 0.7163, 0.1854, 0.5637], ["O", 0.6873, 0.5455, 0.704], ["O", 0.8881, 0.5496, 0.6592], ["O", 0.32, 0.3563, 0.4421], ["O", 0.607, 0.0158, 0.2962], ["O", 0.0615, 0.7787, 0.2438], ["O", 0.6661, 0.8971, 0.3718], ["O", 0.2147, 0.656, 0.7919], ["O", 0.7267, 0.7181, 0.4678], ["Si", 0.2151, 0.9806, 0.443], ["O", 0.1501, 0.8701, 0.4043], ["Si", 0.8345, 0.1569, 0.7341], ["O", 0.8772, 0.5848, 0.3181], ["O", 0.7851, 0.8115, 0.7222], ["O", 0.1101, 0.6746, 0.6199], ["O", 0.003, 0.4448, 0.3414], ["Si", 0.5527, 0.2442, 0.6231], ["O", 0.907, 0.5568, 0.566], ["Si", 0.9007, 0.3199, 0.3703], ["O", 0.8843, 0.0589, 0.7426], ["O", 0.5908, 0.4707, 0.4356], ["O", 0.2542, 0.7524, 0.8801], ["Si", 0.0653, 0.9088, 0.2573], ["O", 0.6699, 0.4094, 0.3605], ["O", 0.4584, 0.9094, 0.5321], ["Si", 0.1134, 0.3009, 0.3612], ["O", 0.345, 0.8211, 0.6174], ["O", 0.5678, 0.0334, 0.794], ["O", 0.2029, 0.0291, 0.2588], ["Si", 0.1279, 0.6309, 0.746], ["O", 0.4327, 0.1299, 0.7628], ["O", 0.27, 0.5383, 0.4803], ["Si", 0.5708, 0.0981, 0.8446], ["O", 0.6591, 0.5613, 0.2968], ["Si", 0.788, 0.4647, 0.5331], ["O", 0.4881, 0.1799, 0.672], ["O", 0.6957, 0.2352, 0.8468], ["O", 0.244, 0.7068, 0.5357], ["O", 0.666, 0.3848, 0.6341], ["O", 0.9585, 0.2181, 0.3676], ["Si", 0.6415, 0.5769, 0.5763], ["O", 0.5764, 0.2338, 0.4287], ["O", 0.4368, 0.7621, 0.8282], ["Hf", 0.7533, 0.053, 0.3338], ["O", 0.2055, 0.7359, 0.7044], ["O", 0.9951, 0.6201, 0.4149], ["O", 0.5241, 0.5915, 0.232], ["O", 0.6817, 0.8942, 0.8255], ["Si", 0.3289, 0.8443, 0.5614], ["Si", 0.2915, 0.2435, 0.4047], ["Si", 0.1113, 0.4799, 0.3001], ["O", 0.209, 0.2039, 0.733], ["Si", 0.3083, 0.7686, 0.8262], ["O", 0.2861, 0.3408, 0.5724], ["O", 0.5512, 0.6567, 0.4054], ["Hf", 0.9768, 0.2723, 0.629], ["Si", 0.9042, 0.6239, 0.8021], ["O", 0.8965, 0.7505, 0.7943], ["Hf", 0.934, 0.9793, 0.5892], ["O", 0.9985, 0.4339, 0.614], ["Si", 0.7101, 0.9861, 0.8701], ["O", 0.2064, 0.1218, 0.5353], ["Hf", 0.7237, 0.6539, 0.7615], ["Si", 0.5786, 0.9608, 0.4976], ["O", 0.4456, 0.9666, 0.7096], ["O", 0.3622, 0.0242, 0.4493], ["Si", 0.5691, 0.3499, 0.4036], ["O", 0.2731, 0.9403, 0.5612], ["O", 0.8927, 0.3686, 0.4223], ["O", 0.5514, 0.7005, 0.3146], ["O", 0.0468, 0.5014, 0.254], ["O", 0.315, 0.4599, 0.7226], ["Si", 0.699, 0.7924, 0.5098], ["O", 0.4256, 0.2789, 0.3819], ["Si", 0.1748, 0.0565, 0.7406], ["O", 0.2714, 0.5997, 0.655], ["H", 0.7239, 0.4987, 0.2313], ["H", 0.4582, 0.1709, 0.2937], ["H", 0.4379, 0.5663, 0.2388], ["H", 0.2814, 0.0294, 0.2643], ["H", 0.9491, 0.4535, 0.8592], ["H", 0.2787, 0.7063, 0.9008], ["H", 0.7509, 0.8502, 0.9028], ["H", 0.0183, 0.6789, 0.8698]]}, "structure_after_r2scan": {"lattice_angstrom": [[12.271, 0.0, 0.0], [-6.135, 10.627, 0.0], [0.0, 0.0, 28.23]], "sites_fractional": [["Mo", 0.1188, 0.607, 0.0661], ["Te", 0.7822, 0.2736, 0.0022], ["Te", 0.7834, 0.2744, 0.1311], ["Mo", 0.2834, 0.94, 0.0658], ["Te", 0.95, 0.6068, 0.0032], ["Te", 0.952, 0.6058, 0.1295], ["Mo", 0.1168, 0.108, 0.0663], ["Te", 0.7851, 0.7747, 0.003], ["Te", 0.7824, 0.7721, 0.1304], ["Mo", 0.2811, 0.4381, 0.065], ["Te", 0.949, 0.1072, 0.0031], ["Te", 0.9497, 0.1082, 0.1301], ["Mo", 0.4488, 0.7757, 0.0663], ["Te", 0.1148, 0.4394, 0.0017], ["Te", 0.1174, 0.4395, 0.1297], ["Mo", 0.4474, 0.2731, 0.0653], ["Te", 0.1158, 0.9403, 0.0027], ["Te", 0.1189, 0.9421, 0.1297], ["Mo", 0.6175, 0.6076, 0.0656], ["Te", 0.2813, 0.2721, 0.0013], ["Te", 0.2829, 0.2743, 0.1299], ["Mo", 0.7828, 0.9398, 0.0669], ["Te", 0.4499, 0.6084, 0.0022], ["Te", 0.4478, 0.6068, 0.1274], ["Mo", 0.6172, 0.1092, 0.0671], ["Te", 0.2835, 0.7739, 0.0023], ["Te", 0.2832, 0.7746, 0.1304], ["Mo", 0.7824, 0.4388, 0.0666], ["Te", 0.4507, 0.107, 0.0022], ["Te", 0.4485, 0.1079, 0.1298], ["Mo", 0.9505, 0.7741, 0.067], ["Te", 0.6167, 0.44, 0.0021], ["Te", 0.6134, 0.4391, 0.1287], ["Mo", 0.9485, 0.2745, 0.0663], ["Te", 0.6163, 0.9424, 0.004], ["Te", 0.6162, 0.9409, 0.1306], ["O", 0.0652, 0.939, 0.58], ["Si", 0.3105, 0.736, 0.331], ["O", 0.9121, 0.2575, 0.6872], ["Si", 0.2483, 0.7267, 0.6487], ["O", 0.6072, 0.0254, 0.8818], ["O", 0.9762, 0.6303, 0.8542], ["O", 0.9434, 0.8648, 0.3051], ["O", 0.774, 0.6589, 0.384], ["O", 0.6387, 0.7038, 0.5509], ["Si", 0.9841, 0.5693, 0.6145], ["O", 0.1612, 0.3559, 0.667], ["O", 0.8357, 0.9168, 0.5337], ["O", 0.4472, 0.1064, 0.851], ["O", 0.0428, 0.9781, 0.7249], ["Si", 0.1822, 0.9914, 0.5434], ["O", 0.2429, 0.6045, 0.3025], ["Si", 0.8706, 0.916, 0.2698], ["Si", 0.481, 0.0066, 0.3071], ["O", 0.7625, 0.9443, 0.9134], ["Hf", 0.9374, 0.5847, 0.2501], ["O", 0.8434, 0.1443, 0.8574], ["Si", 0.9071, 0.9644, 0.7126], ["O", 0.3231, 0.9037, 0.8019], ["O", 0.6924, 0.1053, 0.5189], ["Si", 0.6674, 0.6313, 0.4236], ["O", 0.7651, 0.2247, 0.3535], ["O", 0.2696, 0.0401, 0.7011], ["Si", 0.622, 0.6698, 0.2751], ["Si", 0.2275, 0.4139, 0.4581], ["Si", 0.4097, 0.368, 0.6061], ["O", 0.7583, 0.6458, 0.6181], ["O", 0.3802, 0.8594, 0.2978], ["O", 0.362, 0.3309, 0.6602], ["O", 0.9552, 0.3929, 0.8549], ["Si", 0.5479, 0.7554, 0.3658], ["Si", 0.2092, 0.6391, 0.4871], ["Si", 0.1409, 0.7466, 0.4046], ["O", 0.9085, 0.9964, 0.6548], ["O", 0.0597, 0.5353, 0.4873], ["O", 0.5921, 0.6801, 0.7932], ["Si", 0.9485, 0.5134, 0.4503], ["O", 0.1336, 0.3676, 0.3093], ["Si", 0.1823, 0.2464, 0.5442], ["O", 0.2328, 0.7377, 0.4446], ["O", 0.2245, 0.1235, 0.4304], ["O", 0.9772, 0.9511, 0.2281], ["O", 0.1986, 0.2444, 0.3643], ["O", 0.2238, 0.0501, 0.7938], ["Si", 0.8434, 0.2658, 0.8334], ["O", 0.1145, 0.5139, 0.7217], ["O", 0.1911, 0.737, 0.3538], ["O", 0.6088, 0.175, 0.596], ["O", 0.4363, 0.0823, 0.2721], ["O", 0.547, 0.8463, 0.7483], ["Si", 0.2199, 0.501, 0.6929], ["Si", 0.7582, 0.5457, 0.6578], ["O", 0.7796, 0.5443, 0.7945], ["O", 0.5678, 0.0172, 0.4429], ["O", 0.8324, 0.1889, 0.5901], ["O", 0.1457, 0.9343, 0.4906], ["O", 0.4093, 0.7421, 0.3709], ["Si", 0.5017, 0.0881, 0.4176], ["Si", 0.355, 0.0494, 0.8047], ["O", 0.5172, 0.5117, 0.6031], ["O", 0.1486, 0.3078, 0.4996], ["O", 0.1526, 0.4038, 0.4089], ["O", 0.6818, 0.5086, 0.5416], ["O", 0.7714, 0.3422, 0.5411], ["O", 0.7695, 0.4833, 0.2254], ["Si", 0.2689, 0.3337, 0.6988], ["O", 0.0564, 0.1836, 0.5797], ["O", 0.7, 0.078, 0.7143], ["O", 0.8599, 0.0318, 0.2912], ["O", 0.4803, 0.0476, 0.3623], ["O", 0.0185, 0.6487, 0.7613], ["Si", 0.5698, 0.9866, 0.7409], ["Si", 0.5691, 0.7966, 0.7996], ["O", 0.7335, 0.8021, 0.2543], ["O", 0.6286, 0.8699, 0.4904], ["O", 0.8586, 0.2533, 0.7767], ["O", 0.4613, 0.2746, 0.5911], ["O", 0.8357, 0.5159, 0.4782], ["Si", 0.7595, 0.5683, 0.3392], ["Si", 0.4186, 0.0889, 0.7088], ["Si", 0.7262, 0.203, 0.5617], ["O", 0.7024, 0.5637, 0.7054], ["O", 0.9012, 0.5686, 0.6592], ["O", 0.3288, 0.3727, 0.4415], ["O", 0.6179, 0.0287, 0.2935], ["O", 0.0395, 0.7678, 0.2414], ["O", 0.6615, 0.9, 0.3713], ["O", 0.2337, 0.6683, 0.7881], ["O", 0.7323, 0.7284, 0.4675], ["Si", 0.2218, 0.9939, 0.4418], ["O", 0.1469, 0.8812, 0.4047], ["Si", 0.8436, 0.167, 0.7318], ["O", 0.8871, 0.5903, 0.3153], ["O", 0.7942, 0.828, 0.7232], ["O", 0.1222, 0.6904, 0.6187], ["O", 0.9997, 0.4479, 0.3434], ["Si", 0.5657, 0.2628, 0.6235], ["O", 0.9174, 0.5761, 0.566], ["Si", 0.9002, 0.3248, 0.3734], ["O", 0.9049, 0.0788, 0.7409], ["O", 0.601, 0.4796, 0.4354], ["O", 0.2428, 0.7523, 0.8746], ["Si", 0.05, 0.895, 0.2626], ["O", 0.6775, 0.4223, 0.3585], ["O", 0.4671, 0.9227, 0.53], ["Si", 0.1141, 0.3094, 0.3622], ["O", 0.358, 0.8342, 0.6158], ["O", 0.579, 0.0471, 0.7927], ["O", 0.1864, 0.9998, 0.2798], ["Si", 0.1418, 0.6496, 0.7444], ["O", 0.4439, 0.1433, 0.7623], ["O", 0.278, 0.5545, 0.4793], ["Si", 0.5822, 0.111, 0.8436], ["O", 0.6765, 0.5882, 0.2994], ["Si", 0.7983, 0.4838, 0.5332], ["O", 0.503, 0.1976, 0.6725], ["O", 0.7043, 0.2503, 0.8437], ["O", 0.2523, 0.7212, 0.5352], ["O", 0.6786, 0.4036, 0.6345], ["O", 0.9604, 0.2253, 0.3715], ["Si", 0.6514, 0.5944, 0.5774], ["O", 0.5816, 0.2416, 0.4249], ["O", 0.4481, 0.7759, 0.8316], ["Hf", 0.7538, 0.0586, 0.3354], ["O", 0.2204, 0.7531, 0.7025], ["O", 0.0016, 0.6293, 0.4134], ["O", 0.531, 0.5756, 0.2348], ["O", 0.6939, 0.9104, 0.8247], ["Si", 0.3393, 0.8586, 0.5602], ["Si", 0.2991, 0.2584, 0.4044], ["Si", 0.1026, 0.481, 0.3001], ["O", 0.2165, 0.2148, 0.7326], ["Si", 0.3185, 0.7787, 0.8249], ["O", 0.2963, 0.3567, 0.5734], ["O", 0.5612, 0.6617, 0.4031], ["Hf", 0.9852, 0.2873, 0.6266], ["Si", 0.9241, 0.6498, 0.8033], ["O", 0.9102, 0.7732, 0.7948], ["Hf", 0.9439, 0.9929, 0.5885], ["O", 0.0064, 0.4492, 0.6131], ["Si", 0.7274, 0.005, 0.8693], ["O", 0.2209, 0.1397, 0.5355], ["Hf", 0.7375, 0.672, 0.7634], ["Si", 0.5873, 0.9761, 0.4954], ["O", 0.4579, 0.9811, 0.7083], ["O", 0.368, 0.0318, 0.4449], ["Si", 0.5766, 0.3609, 0.4013], ["O", 0.286, 0.9569, 0.5615], ["O", 0.8948, 0.3777, 0.4251], ["O", 0.5454, 0.7046, 0.3127], ["O", 0.0334, 0.4933, 0.254], ["O", 0.3165, 0.4715, 0.7233], ["Si", 0.7088, 0.8061, 0.5091], ["O", 0.4321, 0.2934, 0.3811], ["Si", 0.1857, 0.0678, 0.7395], ["O", 0.2793, 0.6104, 0.6535], ["H", 0.6914, 0.4834, 0.2276], ["H", 0.4849, 0.1726, 0.2714], ["H", 0.4747, 0.5939, 0.2171], ["H", 0.2675, 0.0143, 0.2691], ["H", 0.9521, 0.4707, 0.8564], ["H", 0.2798, 0.7528, 0.9048], ["H", 0.7796, 0.8779, 0.9058], ["H", 0.0642, 0.6805, 0.863]]}, "definitions": "The barrier for holes is the channel's valence edge less the insulator's, and that for electrons is the insulator's conduction edge less the channel's. By our own rule, the glass's valence edge passes over one filled level for every 20 anions, which in oxides usually puts it 0.2 to 0.7 eV under the highest, and with nitrogen can put it further. Its conduction edge passes over up to as many empty levels that are spread over fewer than ten atoms.", "run_times": ["r²SCAN and HSE06 on the channel in our DFT code, 2 runs (3 to 12 atoms): 17 to 235 s each on 16 vCPUs (AMD EPYC, Intel Xeon).", "melt, quench and vibrations of the glass with PET-MAD, 6 runs (114 atoms): 2,569 to 2,647 s each on 4 vCPUs (AMD EPYC).", "r²SCAN relaxation of the glass in our DFT code, 6 runs (114 atoms): 123 to 323 s each on 16 vCPUs (AMD EPYC, Intel Xeon).", "levels of the glass in our DFT code, once with HSE06 and twice with dielectric-dependent PBE0, 6 runs (114 atoms): 223 to 369 s each on 16 vCPUs (AMD EPYC, Intel Xeon).", "melt and quench of the film with PET-MAD, 16 runs (168 atoms): 1,228 to 3,355 s each on 4 vCPUs (AMD EPYC, Intel Xeon).", "relaxation of the sheet on the film with PET-MAD and D3, 16 runs (204 atoms): 530 to 1,029 s each on 4 vCPUs (AMD EPYC, Intel Xeon).", "r²SCAN+rVV10 relaxation of the stack in our DFT code, 16 runs (204 atoms): 97 to 325 s each on 16 vCPUs (AMD EPYC, Intel Xeon)."]}